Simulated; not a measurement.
{"formula": "RbNaMg2Sb2", "space_group": "P4mm", "property": "relaxed structure and formation energy", "method": {"name": "r²SCAN+rVV10", "program": "dft"}, "notes": ["A learned potential took the relaxation's first steps, and DFT finished it. No distortion of lower symmetry was looked for, except any that an order of spins or orbitals brings, so the crystal may be unstable against one.", "The values with spin–orbit coupling rest on a further run, with no atom moved. All the others leave it out.", "The hull is built from a list of measured and predicted phases of these elements, in the same method. Most of those were relaxed by a learned potential and then loosely by DFT, which in a few left the potential's cell as it was.", "A label such as Sb1 counts that element's sites, in the structure's order.", "The formation energy is relative to bcc Rb, bcc Na, hcp Mg and rhombohedral Sb.", "Our list of phases has no other structure of this formula, so none was compared.", "The gap in r²SCAN+rVV10 is typically 20 to 30% too narrow, by our tests.", "With spin–orbit coupling a gap in r²SCAN+rVV10 is usually too narrow, so it needn't be nearer the real one than the gap without."], "values": {"formation_energy_eV_per_atom": -0.662, "energy_above_hull_meV_per_atom": 28, "cohesive_energy_eV_per_atom": 2.53, "band_gap_eV": 1.41, "gap_is_direct": false, "least_direct_gap_eV": 1.44, "density_g_per_cm3": 3.55, "volume_Å3_per_atom": 31.19, "magnetic_order": "none", "formation_energy_with_spin_orbit_eV_per_atom": -0.661, "band_gap_with_spin_orbit_eV": 1.22, "least_direct_gap_with_spin_orbit_eV": 1.25, "dimensions_of_bonding": 3, "is_polar": true, "nearest_neighbours_Å": {"Mg–Sb": 2.88, "Na–Sb": 3.48, "Rb–Sb": 3.57}, "neighbours": {"Rb": "5 Sb (1 at 3.57 and 4 at 3.64 Å), 4 Mg at 3.87 Å and 4 Na at 4.26 Å", "Na": "4 Sb at 3.48 Å, 4 Mg at 3.55 Å and 4 Rb at 4.26 Å [1 more Sb at 4.05 Å]", "Mg": "4 Sb (2 at 2.88 and 2 at 2.92 Å), 4 Mg at 3.35 Å, 2 Na at 3.55 Å and 2 Rb at 3.87 Å", "Sb1": "4 Mg at 2.92 Å, 4 Na at 3.48 Å and 1 Rb at 3.57 Å", "Sb2": "4 Mg at 2.88 Å and 4 Rb at 3.64 Å"}, "lowest_mixture_of_other_formulas": [{"formula": "NaMgSb", "space_group": "P4/nmm", "share_of_atoms": 0.5, "formation_energy_eV_per_atom": -0.644, "structure_is_from": "the Materials Project"}, {"formula": "RbMgSb", "space_group": "P4/nmm", "share_of_atoms": 0.5, "formation_energy_eV_per_atom": -0.735, "structure_is_by_analogy": true}], "energy_above_that_mixture_meV_per_atom": 28}, "structure": {"cell": {"a": 4.737, "c": 8.341}, "sites": [["Rb", "1a", 0, 0, 0], ["Na", "1b", 0.5, 0.5, 0.3155], ["Mg", "2c", 0.5, 0, 0.6329], ["Sb", "1a", 0, 0, 0.4284], ["Sb", "1b", 0.5, 0.5, 0.83]], "relaxed_in": "r²SCAN+rVV10", "before_relaxation": {"source": "a calculated one from the Open Quantum Materials Database", "space_group": "P4mm", "cell": {"a": 4.726, "c": 8.671}, "sites": [["Rb", "1a", 0, 0, 0], ["Na", "1b", 0.5, 0.5, 0.3335], ["Mg", "2c", 0.5, 0, 0.6288], ["Sb", "1a", 0, 0, 0.4238], ["Sb", "1b", 0.5, 0.5, 0.8207]]}}, "notes_on_the_results": {"notes": ["No moments survive from a start with parallel spins.", "The band gap is indirect, from Z to Γ. The least direct gap lies at Γ."], "on_the_method": {"known_error": "On compounds with a large volume per atom in our tests, it missed measured formation enthalpies by 0.06 eV per atom and volumes by 1.7% on average. Its competing phases and elements may have used any of our builds. Put on one zero, their energies agreed within 0.13 meV per atom in nine of ten, but about one magnetic run in fifty ended in another state."}}, "run_times": {"relaxation_and_ground_state": ["The learned potential PET-MAD, first guess at the structure, which DFT may not use (6 atoms): 7 s on 4 vCPUs (AMD EPYC).", "r²SCAN+rVV10 single point, 3 runs (6 atoms): from 7 s (36 k-points) to 14 s (192 k-points) on 4 vCPUs (Intel Xeon), summing to 34 s.", "r²SCAN+rVV10 relaxation (6 atoms, 75 k-points, 7 steps): 20 s on 4 vCPUs (Intel Xeon).", "r²SCAN+rVV10 single point with band energies, 2 runs (6 atoms, 75 k-points): 9 s (bands at 12 k-points) and 19 s (bands at 59 k-points) on 4 vCPUs (Intel Xeon).", "r²SCAN+rVV10+SOC single point with band energies (6 atoms, 36 k-points, bands at 11 k-points): 18 s on 4 vCPUs (Intel Xeon).", "r²SCAN+rVV10+SOC single point with band energies (6 atoms, 36 k-points, with a search for the band edges over many further k-points): 10 s on 16 vCPUs (Intel Xeon).", "Together these used 9.8 vCPU-minutes."]}}